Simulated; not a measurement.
{"formula": "TiTaVIr", "space_group": "F-43m", "property": "Bader charges", "method": {"name": "r²SCAN, with Bader's analysis of the density", "program": "our DFT code", "known_error": "In our tests on over 100 crystals, our DFT code's and VASP's mean charges of an element differed by 0.01 e in the median, and by about 0.3 e at most, in perchlorates, where our DFT code's match a calculation with all the electrons."}, "notes": ["A Bader charge is not an oxidation state: in a salt it's usually smaller, and in an alloy it also counts how the atoms share the space.", "Our own script averages the atoms' charges, and gives any maximum of the density on a bond between two like atoms of a non-metal or metalloid to those atoms.", "Electrons between the atoms, as in an electride, count as an atom's unless the density has a maximum there.", "The values leave out spin–orbit coupling.", "The remaining notes are on the crystal's structure and ground state.", "r²SCAN can give a metal moments that are too large, or that the real one lacks, and can choose the wrong order."], "values": {"mean_charges_e": {"Ti": 1.34, "Ta": 0.78, "V": 0.38, "Ir": -2.5}, "mean_basin_volumes_Å3": {"Ti": 9.7, "Ta": 15.1, "V": 12.3, "Ir": 24.1}}, "structure": {"cell": {"a": 6.256}, "sites": [["Ti", "4a", 0, 0, 0], ["Ta", "4b", 0.5, 0.5, 0.5], ["V", "4c", 0.25, 0.25, 0.25], ["Ir", "4d", 0.75, 0.75, 0.75]], "relaxed_in": "r²SCAN", "starting_structure": "a calculated one from the Alexandria database"}, "ground_state": {"method": "r²SCAN", "program": "our DFT code", "energy_above_hull_meV_per_atom": 55, "magnetic_order": "ferromagnetic"}, "run_times": {"this_property": ["Our DFT code, r²SCAN single point with Bader charges (4 atoms, 15×15×15 k-mesh, spin-polarised): 60 s on 4 vCPUs (AMD EPYC)."]}}